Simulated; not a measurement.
{"formula": "Nb8Zn", "space_group": "I4/mmm", "property": "Bader charges", "method": {"name": "r²SCAN, with Bader's analysis of the density", "program": "our DFT code", "known_error": "In our tests on over 100 crystals, our DFT code's and VASP's mean charges of an element differed by 0.01 e in the median, and by about 0.3 e at most, in perchlorates, where our DFT code's match a calculation with all the electrons."}, "notes": ["Sites are numbered by element in the order of the structure's list, and are given only where an element's atoms differ by 0.05 e or more.", "A Bader charge is not an oxidation state: in a salt it's usually smaller, and in an alloy it also counts how the atoms share the space.", "Our own script averages the atoms' charges, and gives any maximum of the density on a bond between two like atoms of a non-metal or metalloid to those atoms.", "Electrons between the atoms, as in an electride, count as an atom's unless the density has a maximum there."], "structure": {"cell": {"a": 9.679, "c": 3.387}, "sites": [["Nb", "8h", 0.336, 0.336, 0], ["Nb", "8i", 0.3291, 0, 0], ["Zn", "2a", 0, 0, 0]], "relaxed_in": "r²SCAN", "starting_structure": "a calculated one from the Alexandria database"}, "values": {"mean_charges_e": {"Nb": 0.1, "Zn": -0.78}, "charges_of_unlike_sites_e": {"Nb1": 0.15, "Nb2": 0.05}, "mean_basin_volumes_Å3": {"Nb": 17.8, "Zn": 16.6}}, "ground_state": {"method": "r²SCAN", "program": "our DFT code", "energy_above_hull_meV_per_atom": 38, "magnetic_order": "none"}, "run_times": {"this_property": ["Our DFT code, r²SCAN single point with Bader charges (9 atoms, 648 k-points): 34 s on 4 vCPUs (AMD EPYC)."]}}